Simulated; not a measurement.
{"what": "the Si 2p XPS line, atom by atom", "series": ["the Si 2p line in this stack, by the atom's bonds and depth, with typical atoms of the commonest and the most unlike bondings", "the Si 2p line of a film, from that of the 4H-SiC beside it, by the film", "the Si 2p line of Si in each bonding at an interface, from that of the 4H-SiC there, by the stack"], "stack": "SiO₂ on the polar faces of 4H-SiC (model 2)", "model": "The clean cell has 280 atoms and is 11.1 × 11.1 Å in the plane. It repeats 15 Å of 4H-SiC and 11 Å of amorphous SiO₂, with no vacuum. In the plane the 4H-SiC has r²SCAN's lattice constant (a = 3.078 Å). The film is one small, fully bonded network of about 2.3 g/cm³, which stands in for the glass. Interface 1 has 11 Si–O bonds to the film, with one C adatom on three Si. Interface 2 has six C–Si and three C–O bonds to the film. The cell is one of 48 networks that were annealed by switching bonds under a model of springs, with eight H atoms on chosen sorts of site. The learned potential PET-MAD relaxed the lowest, and r²SCAN chose among eight for a low energy, a clean gap, a small field in the channel and a usual density. The cell was aged until 47 anneals and pushes with PET-MAD proposed nothing that r²SCAN put 0.01 eV lower. r²SCAN then relaxed its atoms and its period. A real interface has many local structures, and this is only one. The disorder of so small a cell leaves a built-in field of about 0.6 V/nm in the film, in HSE06, which shifts its levels with depth.", "method": "XPS binding energies by ΔSCF in VASP 6.6.1, with plane waves to 420 eV and PAW potentials, in the screened hybrid HSE06, the meta-GGA r²SCAN and the GGA PBEsol, each self-consistent. A binding energy is the total energy with one core electron taken from one atom, less the ground state's, with the atoms held. The valence electrons relax about the hole. The hole is spherical and has no spin, and the other core electrons are frozen, so there are no multiplets, spin–orbit splittings, satellites or widths. The structures were relaxed beforehand in our DFT code's HSE06. The runs have the one k-point (¼, ¼, ¼). The electron leaves the cell, and the hole's periodic images are removed by this study's own solution of Komsa and Pasquarello's model, with the layers' calculated optical permittivities. That leaves a lone hole at its nearest interface, with the thick layer on each side going on for ever, and with any layer of under 8.5 Å between them as it is. No layer has free carriers. The PAW files are C, H, O and Si_GW. VASP's warning from BRMIX comes once, as a charged cell's run starts from neutral atoms' densities, and is harmless there. Where mixing didn't settle, a run went on by direct minimisation, and any error from FEXCP is that first try's.", "known_errors": "Against measurements, this study's HSE06 values (r²SCAN's at metals) were off on average by 0.32 eV (28.4%) in 55 shifts of atoms at interfaces or defects (with the right sign in 50 of the 51 of 0.3 eV or more), 0.33 eV (12.1%) in 16 shifts between layers (with the right sign in 16 of the 16 of 0.3 eV or more) and 0.42 eV (42% of a typical shift of 1 eV) in 38 lines counted from another element's or from a metal's Fermi level. Our marks are 25% with nine right signs in ten for each of the first two groups, and 0.5 eV for the third. By those, the first misses. Without GeO₂'s values, whose miss led us to change Ge's PAW file, the first group was 0.29 eV (26.6%) off, and the first misses. 49 more measured values have no calculated one. A measured peak's assignment to a bonding is itself often inferred, and some were measured on another shell, as Ga's and Ge's 3d. Of the shifts in the first two groups, Si's 36 were 0.20 eV (10.8%) off. As a test of the frozen core, HSE06's shifts between gas molecules were set against all-electron ΔSCF in PySCF: Si 2p was, on average over 5 shifts, 0.26 eV (12%) too large. In r²SCAN, a cell of twice the area moved six shifts in three clean stacks by up to 0.04 eV (4% of a shift of 1 eV), and a 4 × 4 mesh of k-points by up to 0.01. A shift between two layers includes this model's interface dipole. Its error can only be judged from the band offsets, which have the functional's own error too. In our DFT code's HSE06 its barrier for holes from 4H-SiC into amorphous SiO₂, at its (0001) face, is 0.59 eV (21%) under the median of 4 laboratories' measurements, which span 1.1 eV.", "conventions": "A shift is positive where the binding energy is higher, and counts from a layer's mean line in the clean stack: Si 2p from that of the 4H-SiC. A mean line is that of the layer's regular inner atoms, with their mean initial state and the mean screening of up to three of them. A shift's initial-state part is that of the core's Kohn–Sham level in the ground state, and its final-state part is the rest, which comes from how the hole is screened. Each binding energy is calculated as a difference from the same line in a gas, and put on an absolute scale by the measured Si 2p at 107.3 eV in SiH₄ (as given in Ozaki, arXiv:1607.05544, 2016). A shift uses no measured value. The valence edge of 4H-SiC is its bulk's, at the layer's middle in the clean stack, in each functional's own bands, and a crystal's includes spin–orbit coupling. Its distance from this cell's last filled level is our DFT code's, with r²SCAN's for PBEsol. A measurement from the Fermi level is higher by that level's height over the edge. An IAO charge is an atom's charge in our DFT code's intrinsic atomic orbitals, in HSE06, without the hole. Atoms keep their numbers in the clean stack. A depth counts from the plane that divides two layers, which an interface's own atoms can lie on either side of. Interface 1 is the Si face, (0001), of 4H-SiC under SiO₂. Interface 2 is the C face, (000-1), of 4H-SiC under SiO₂.", "mean_lines": [{"line": "Si 2p", "layer": "4H-SiC", "inner_atoms": 60, "of_which_a_hole_counts_in_the_mean": 1, "shift_eV": "the zero", "Si 2p binding energy from the valence edge of 4H-SiC, eV": {"HSE06": 99.23, "r²SCAN": 99.58, "PBEsol": 99.79}, "standard_deviation_of_their_initial_state_shifts_in_PBEsol_eV": 0.13, "slope_of_the_layer's_initial_state_shifts_along_z_in_PBEsol_eV_per_nm": -0.06, "part of the line that is screening by the other layers, in the continuum model, eV": 0.04}, {"line": "Si 2p", "layer": "amorphous SiO₂", "inner_atoms": 13, "of_which_a_hole_counts_in_the_mean": 3, "shift_eV": {"HSE06": 2.64, "r²SCAN": 2.7, "PBEsol": 2.51}, "Si 2p binding energy from the valence edge of 4H-SiC, eV": {"HSE06": 101.86, "r²SCAN": 102.28, "PBEsol": 102.3}, "standard_deviation_of_their_initial_state_shifts_in_PBEsol_eV": 0.21, "slope_of_the_layer's_initial_state_shifts_along_z_in_PBEsol_eV_per_nm": 0.47, "part of the line that is screening by the other layers, in the continuum model, eV": -0.18}], "atoms_with_a_hole": [{"atom": "Si178", "place": "0.8 Å into the 4H-SiC from interface 1", "bonds_angstrom": {"C162": 1.833, "C164": 1.919, "C161": 1.925, "C181": 2.006}, "iao_charge": 1.01, "Si 2p shift, eV": {"HSE06": -0.01, "r²SCAN": -0.01, "PBEsol": 0.0}, "parts_of_PBEsol's_shift_eV": {"initial_state": -0.02, "final_state": 0.02}}, {"atom": "Si166", "place": "0.8 Å into the 4H-SiC from interface 1", "bonds_angstrom": {"H183": 1.467, "C151": 1.878, "C157": 1.88, "C152": 1.89}, "iao_charge": 0.91, "Si 2p shift, eV": {"HSE06": -0.24, "r²SCAN": -0.23, "PBEsol": -0.25}, "parts_of_PBEsol's_shift_eV": {"initial_state": -0.47, "final_state": 0.22}}, {"atom": "Si169", "place": "0.7 Å into the 4H-SiC from interface 1", "bonds_angstrom": {"O234": 1.631, "C152": 1.875, "C155": 1.887, "C153": 1.889}, "iao_charge": 1.3, "Si 2p shift, eV": {"HSE06": 0.64, "r²SCAN": 0.66, "PBEsol": 0.58}, "parts_of_PBEsol's_shift_eV": {"initial_state": 0.25, "final_state": 0.33}}, {"atom": "Si204", "place": "4.7 Å into the amorphous SiO₂ from interface 1", "bonds_angstrom": {"O270": 1.588, "O247": 1.603, "O278": 1.608, "O276": 1.616}, "iao_charge": 1.85, "Si 2p shift, eV": {"HSE06": 2.39, "r²SCAN": 2.46, "PBEsol": 2.29}, "parts_of_PBEsol's_shift_eV": {"initial_state": 0.69, "final_state": 1.6}}, {"atom": "Si213", "place": "5.5 Å into the amorphous SiO₂ from interface 2", "bonds_angstrom": {"O275": 1.594, "O223": 1.621, "O267": 1.627, "O248": 1.629}, "iao_charge": 1.84, "Si 2p shift, eV": {"HSE06": 2.69, "r²SCAN": 2.74, "PBEsol": 2.56}, "parts_of_PBEsol's_shift_eV": {"initial_state": 0.96, "final_state": 1.6}}, {"atom": "Si217", "place": "4.7 Å into the amorphous SiO₂ from interface 2", "bonds_angstrom": {"O235": 1.607, "O278": 1.608, "O280": 1.624, "O240": 1.625}, "iao_charge": 1.85, "Si 2p shift, eV": {"HSE06": 2.85, "r²SCAN": 2.91, "PBEsol": 2.72}, "parts_of_PBEsol's_shift_eV": {"initial_state": 1.18, "final_state": 1.54}}, {"atom": "Si203", "place": "1.2 Å into the amorphous SiO₂ from interface 2", "bonds_angstrom": {"O236": 1.604, "O230": 1.626, "O274": 1.633, "C1": 1.863}, "iao_charge": 1.66, "Si 2p shift, eV": {"HSE06": 1.85, "r²SCAN": 1.88, "PBEsol": 1.74}, "parts_of_PBEsol's_shift_eV": {"initial_state": 0.82, "final_state": 0.92}}, {"atom": "Si81", "place": "6.4 Å into the 4H-SiC from interface 2", "bonds_angstrom": {"C96": 1.88, "C69": 1.881, "C67": 1.882, "C74": 1.891}, "iao_charge": 1.05, "Si 2p shift, eV": {"HSE06": 0.0, "r²SCAN": 0.0, "PBEsol": 0.0}, "parts_of_PBEsol's_shift_eV": {"initial_state": 0.0, "final_state": 0.0}}], "agreement_of_the_functionals_on_those_shifts": {"margin": 0.1, "all methods": {"on_each_atom's_sign": {"agree": 6, "disagree": 0, "too_close_to_tell": 2}, "on_each_pair's_order": {"agree": 27, "disagree": 0, "too_close_to_tell": 1}}, "r²SCAN against HSE06": {"on_each_atom's_sign": {"agree": 6, "disagree": 0, "too_close_to_tell": 2}, "on_each_pair's_order": {"agree": 27, "disagree": 0, "too_close_to_tell": 1}, "mean_difference": 0.03, "mean_absolute_difference_as_percent_of_the_mean_size": 2.2, "mean_absolute_difference_in_changes_between_atoms_as_percent_of_their_mean_size": 2.1}, "PBEsol against HSE06": {"on_each_atom's_sign": {"agree": 6, "disagree": 0, "too_close_to_tell": 2}, "on_each_pair's_order": {"agree": 27, "disagree": 0, "too_close_to_tell": 1}, "mean_difference": -0.0663, "mean_absolute_difference_as_percent_of_the_mean_size": 5.2, "mean_absolute_difference_in_changes_between_atoms_as_percent_of_their_mean_size": 4.5}}, "PBEsol's initial-state shifts of all the Si atoms, with no hole": [{"layer": "4H-SiC", "bonded_to": "four C", "atoms": 78, "mean_eV": -0.01, "range_eV": [-0.85, 0.23]}, {"layer": "4H-SiC", "bonded_to": "three C and one H", "atoms": 1, "mean_eV": -0.47}, {"layer": "4H-SiC", "bonded_to": "three C and one O", "atoms": 11, "mean_eV": 0.22, "range_eV": [-0.04, 0.5]}, {"layer": "amorphous SiO₂", "bonded_to": "three O and one C", "atoms": 6, "mean_eV": 0.75, "range_eV": [0.6, 0.88]}, {"layer": "amorphous SiO₂", "bonded_to": "four O", "atoms": 23, "mean_eV": 0.92, "range_eV": [0.53, 1.31]}], "median minutes for one hole on 32 CPUs, with each functional starting from the last one's orbitals": {"PBEsol": 3.0, "r²SCAN": 3.5, "HSE06": 18.2}, "run_times": ["single points of the ground state in VASP, in PBEsol, then r²SCAN, then HSE06 (280 atoms): 1,811 s on 32 vCPUs (AMD EPYC).", "single points with a core hole in VASP, in PBEsol, then r²SCAN, then HSE06, 8 runs (280 atoms): 1,149 to 2,311 s each on 32 vCPUs (AMD EPYC, Intel Xeon)."]}